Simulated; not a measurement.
{"formula": "La4FeAu", "space_group": "C2/c", "property": "Mössbauer parameters", "of": {"nucleus": "197Au"}, "method": {"name": "r²SCAN", "program": "dft", "known_error": "Those of linear gold(I) were 11 to 38% too small, and those of square-planar gold(III) up to 1.9 mm/s off, most of all where the measured one is near zero. These runs use the DFT code's usual PAW data, as the ground state did."}, "notes": ["The hyperfine field rests on the calculated magnetic order, leaves out its orbital and dipolar parts, which can be as large, and isn't given as a value. It has hardly been tested at this nucleus, and may be several times off.", "Spin–orbit coupling is left out, which can move the gradients at and beside Au. In our tests it moved some heavy elements' by next to nothing, and Bi's in Bi₂Se₃ by over half.", "The gradients are those of the magnetic state, whose order, uneven filling of the orbitals or slight distortion can give a site a gradient or an asymmetry that the structure's symmetry forbids.", "Where the asymmetry is near 1, the signs and Vzz's axis say little.", "The line was fitted to shifts from −1.47 to +2.45 mm/s, so one outside that range may be further off.", "The remaining notes are on the crystal's structure and ground state.", "r²SCAN can give a metal moments that are too large, or that the real one lacks, and can choose the wrong order."], "structure": {"cell": {"a": 8.688, "b": 12.964, "c": 6.583, "beta": 104.92}, "sites": [["La", "8f", 0.1016, 0.1711, 0.0359], ["La", "8f", 0.202, 0.4227, 0.4218], ["Fe", "4e", 0, 0.9988, 0.25], ["Au", "4e", 0, 0.6276, 0.25]], "relaxed_in": "r²SCAN", "starting_structure": "a calculated one from the Alexandria database"}, "values": {"sites": {"Au": {"isomer_shift_mm_per_s": null, "quadrupole_splitting_mm_per_s": -1.47, "Vzz_1e21_V_per_m2": -12.2, "asymmetry": 0.92, "Vzz_axis": "at 85° to its shortest bond (to La)", "contact_hyperfine_field_T": null}}}, "ground_state": {"method": "r²SCAN", "program": "dft", "energy_above_hull_meV_per_atom": null, "magnetic_order": "ferromagnetic"}, "notes_on_the_results": {"notes": ["The parameters are for atoms at rest. Velocities are for the γ ray of 77.3 keV. The splitting has the sign of eQVzz, for the ground level's tabulated quadrupole moment Q of +547 mb (Stone, IAEA, INDC(NDS)-0833, 2021).", "At Au the isomer shift comes out as +6.96 mm/s.", "At Au the calculation gives a contact hyperfine field of −35.9 T, counted as positive along the crystal's net spin moment.", "By Löwdin's projections in the DFT code, Au's d orbitals hold 9.57 electrons, and dxy + dx²−y² − (dxz + dyz)/2 − dz² is −0.01, with z along the axis of Vzz. These counts move charge from anions to cations, so they compare only between sites with like neighbours, and to about 0.03 electron. A positive imbalance makes Vzz more positive, but uneven p orbitals, which aren't counted, often outweigh it.", "The isomer shift is against a source in Pt, from the density at the nucleus by a straight line that is fitted to the measured shifts of 12 sites. It misses those by nearly a fifth of their range, so the shift isn't given as a value.", "The remaining notes are on the crystal's structure and ground state.", "We don't give the energy above the hull, which is in doubt."]}, "run_times": {"this_property": ["r²SCAN single point with electric field gradients (12 atoms, 576 k-points, spin-polarised): 12 min on 16 vCPUs (Intel Xeon).", "r²SCAN single point with electric field gradients on a coarser k-mesh as a check (12 atoms, 270 k-points, spin-polarised): 4.2 min on 16 vCPUs (Intel Xeon).", "r²SCAN single point (12 atoms, 320 k-points, spin-polarised): 2.0 min on 16 vCPUs (AMD EPYC).", "Together these used 4.8 vCPU-hours."]}}